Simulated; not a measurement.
{"formula": "BeSe", "space_group": "F-43m", "property": "point defect", "of": {"defect": "Li on Be's site"}, "method": {"name": "DD-RSH-CAM supercell at one k-point, with the atoms held where r²SCAN left them after a search in PBEsol, and corrected for its size", "program": "VASP 6.6.1, with our DFT code for the band gap and the permittivities, and pydefect 0.10.1 for the correction", "known_error": "Four deep acceptors' levels were 0.4 to 1.2 eV deeper than measured."}, "notes": ["Charges from +1 to −1 were calculated, in a supercell of 54 atoms whose images lie 11.0 Å apart. There, at one mean-value k-point, away from Γ, VASP relaxed six defect structures with PBEsol, and then, with r²SCAN, the best at each charge that the defect held. A relaxation stops, often at its first step in the second functional, once it is predicted to gain under 4 meV more in the first or 8 meV in the second, and that gain is counted. One that runs out of steps may have up to 50 meV left. The size correction (after Kumagai and Oba) uses a static permittivity of 7.5.", "The remaining notes are on the crystal's structure and ground state.", "The gap in r²SCAN is typically 20 to 30% too narrow, by our tests."], "caution": "Some of these results are doubtful; see the notes after them.", "values": {"stable_charges": null, "transition_levels": null}, "structure": {"cell": {"a": 5.162}, "sites": [["Be", "4a", 0, 0, 0], ["Se", "4c", 0.25, 0.25, 0.25]], "relaxed_in": "r²SCAN", "starting_structure": "a calculated one from the Materials Project"}, "ground_state": {"method": "r²SCAN", "program": "our DFT code", "energy_above_hull_meV_per_atom": 0, "magnetic_order": "none"}, "notes_on_the_results": {"notes": ["VASP then ran DD-RSH-CAM on two of the defect's structures and on the perfect cell, with the atoms held. Those are the states that were stable in r²SCAN or might become so, and the hybrid hasn't tested any other charge. The valence-band top is the perfect cell's highest level, moved by r²SCAN's step from its k-point to the true top, and the gap of 4.0 eV is DD-RSH-CAM's by our DFT code. DD-RSH-CAM's share of exact exchange falls from 100% at short range to 18% at long range, which is the inverse of the crystal's electronic permittivity, and is half way between at 0.4 Å.", "Its levels in DD-RSH-CAM aren't settled, since at a charge of 0 a carrier has a wide orbital, which in so small a cell gains up to 0.3 eV too much by exchange with itself.", "Counting from the valence-band top, the study from r²SCAN's energies, in HSE06's gap of 3.5 eV, has (0/−1) at 0.75 eV. That puts (0/−1) 2.74 eV below HSE06's conduction-band bottom. That study's energy at a charge of 0 isn't plain r²SCAN's, whose self-interaction tends to spread a carrier. The trapped hole's energy is taken from its orbital, as calculated in the same structure without that carrier.", "These further numbers aren't settled. By DD-RSH-CAM's own states, at 0 and −1, (0/−1) lies 0.68 eV above the valence-band top. The energy of so spread a hole depends on the cell. At its one k-point, the perfect crystal's highest filled level lies 0.13 eV below the valence-band top, and the hole gains up to 0.33 eV by exchange with itself."]}, "run_times": {"this_property": ["Our DFT code, r²SCAN DFPT permittivity and Born charges with their ground state (2 atoms, 7×7×7 k-mesh, 7×7×7 k-mesh for the density and further k-points of its own for the field's response): 6 s on 4 vCPUs (Intel Xeon 6975P-C).", "Our DFT code, RPA@r²SCAN dielectric matrix at one q-point with its ground state (2 atoms, 16 k-points, 309 empty bands, 150 eV screening cutoff): 3 s on 4 vCPUs (Intel Xeon).", "Our DFT code, DD-RSH-CAM single point (2 atoms, 5×5×5 k-mesh): 3 s on 16 vCPUs (AMD EPYC).", "Our DFT code, DD-RSH-CAM's screened stand-in single point with band energies (2 atoms, 5×5×5 k-mesh, bands at 2 k-points): 6 s on 16 vCPUs (AMD EPYC).", "Our DFT code, r²SCAN single point (2 atoms, 7×7×7 k-mesh): 6 s on 4 vCPUs (Intel Xeon).", "Our DFT code, HSE06 single point with band energies (2 atoms, 5×5×5 k-mesh, bands at 2 k-points): 7 s on 16 vCPUs (Intel Xeon).", "Our DFT code, r²SCAN single point with band energies (2 atoms, 8×8×8 k-mesh, bands at 4 k-points): 5 s on 4 vCPUs (Intel Xeon).", "Our DFT code, r²SCAN DFPT Γ-point phonons, permittivity and Born charges with their ground state (2 atoms, 7×7×7 k-mesh, 7×7×7 k-mesh for the density and further k-points of its own for the field's response): 4 s on 4 vCPUs (AMD EPYC).", "pydefect, finite-size charge corrections, 10 runs: 1 to 3 s each on 4 vCPUs (AMD EPYC), summing to 22 s.", "Its runs, timed or not, include those on the perfect crystal, and the semilocal search for the defect's structures."]}}